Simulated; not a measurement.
{"formula": "SrNi2Al9", "space_group": "P6/mmm", "property": "plasma frequency and Fermi velocity", "method": {"name": "r²SCAN", "program": "The DFT code and BoltzTraP2 26.3.1", "known_error": "In our tests on 28 metals, its plasma frequencies missed the measured ones by 13% in the median and were mostly too high, most of all in the magnets Fe and FeSn, at 1.7 and 2.6 times the measured."}, "notes": ["BoltzTraP2 interpolated the bands from 228 irreducible k-points. The sums over the Fermi surface are at 300 K, without spin–orbit coupling. The plasma frequency is Drude's, unscreened. All electrons are taken to have one mean free path λ, which isn't calculated. Correlations that make electrons heavier are left out."], "values": {"plasma_frequency_eV": 4.21, "rms_fermi_velocity_1e5_m_per_s": 6.42, "resistivity_times_mean_free_path_1e-16_ohm_m2": 19.1, "lowest_plasma_frequency_eV": 3.91, "highest_plasma_frequency_eV": 4.76, "resistivity_times_mean_free_path_along_best_axis_1e-16_ohm_m2": 15.9, "resistivity_times_mean_free_path_along_worst_axis_1e-16_ohm_m2": 21.3}, "structure": {"cell": {"a": 7.869, "c": 3.915}, "sites": [["Sr", "1a", 0, 0, 0], ["Ni", "2c", "1/3", "2/3", 0], ["Al", "3f", 0.5, 0, 0], ["Al", "6m", 0.2128, 0.4256, 0.5]], "relaxed_in": "r²SCAN", "starting_structure": "a calculated one from the Materials Project"}, "ground_state": {"method": "r²SCAN", "program": "dft", "energy_above_hull_meV_per_atom": 0, "magnetic_order": "none"}, "notes_on_the_results": {"notes": ["The plasma frequency is 3.91 eV in the ab plane and 4.76 along c, with a root mean square of 4.21.", "The resistivity times λ is 21.3 × 10⁻¹⁶ Ω m² in the ab plane and 15.9 along c, with a harmonic mean of 19.1."]}, "run_times": {"this_property": ["r²SCAN single point with band energies (12 atoms, 250 k-points, bands at 49 k-points): 15 s on 4 vCPUs (Intel Xeon).", "r²SCAN single point with band energies, 4 runs (12 atoms, 250 k-points): from 7 s (bands at 228 k-points) to 14 s (bands at 320 k-points) on 16 vCPUs, summing to 37 s.", "BoltzTraP2, band interpolation and Boltzmann transport, 3 runs (12 atoms, 8 bands): from 7 s (49 irreducible k-points) to 8 s (108 irreducible k-points) on 4 vCPUs (AMD EPYC), summing to 22 s.", "Together these used 12 vCPU-minutes."]}}